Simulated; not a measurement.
{"formula": "Rb5KTe3", "space_group": "C2/c", "property": "Bader charges", "method": {"name": "r²SCAN+rVV10, with Bader's analysis of the density", "program": "our DFT code", "known_error": "In our tests on over 100 crystals, our DFT code's and VASP's mean charges of an element differed by 0.01 e in the median, and by about 0.3 e at most, in perchlorates, where our DFT code's match a calculation with all the electrons."}, "notes": ["A Bader charge is not an oxidation state: in a salt it's usually smaller, and in an alloy it also counts how the atoms share the space.", "Our own script averages the atoms' charges, and gives any maximum of the density on a bond between two like atoms of a non-metal or metalloid to those atoms.", "The values leave out spin–orbit coupling.", "The remaining notes are on the crystal's structure and ground state.", "The gap in r²SCAN+rVV10 is typically 20 to 30% too narrow, by our tests.", "With spin–orbit coupling a gap in r²SCAN+rVV10 is usually too narrow, so it needn't be nearer the real one than the gap without."], "values": {"mean_charges_e": {"Rb": 0.76, "K": 0.79, "Te": -1.52}, "mean_basin_volumes_Å3": {"Rb": 33.1, "K": 26.5, "Te": 70.2}}, "structure": {"cell": {"a": 18.83, "b": 8.419, "c": 11.905, "beta": 108.42}, "sites": [["Rb", "4e", 0, 0.2525, 0.25], ["Rb", "8f", 0.1662, 0.2512, 0.0846], ["Rb", "8f", 0.1673, 0.2473, 0.5822], ["K", "4e", 0, 0.7542, 0.25], ["Te", "4a", 0, 0, 0], ["Te", "8f", 0.164, 0.493, 0.8319]], "relaxed_in": "r²SCAN+rVV10", "starting_structure": "a calculated one from the Alexandria database"}, "ground_state": {"method": "r²SCAN+rVV10", "program": "our DFT code", "energy_above_hull_meV_per_atom": 18, "magnetic_order": "none"}, "notes_on_the_results": {"notes": ["The basins leave out 10% of the cell, where the density is under 0.001 electrons per bohr³."]}, "run_times": {"this_property": ["Our DFT code, r²SCAN+rVV10 single point with Bader charges (18 atoms, 50 k-points): 33 s on 16 vCPUs (Intel Xeon)."]}}